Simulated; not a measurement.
{"material": "amorphous SiO₂/largely crystalline HfO₂ with an oxide layer of 75% Dy and 25% B", "family": "dipole layers between amorphous silica and largely crystalline hafnia", "design": {"dopant": "Dy", "codopant": "B", "share": 25}, "added_cations_1e14_per_cm2": {"B": 1.81, "Dy": 5.44}, "method": "Learned potentials made this structure. NEP89 quenched the two films, and PET-MAD relaxed them, and then, with every mass set to 25 u, melted the middle of the stack at 5000 K, held it at 3200 K for 4.5 ps, cooled it to 1400 K in 9 ps and then to 100 K, and relaxed it. r²SCAN in our DFT code at 500 eV (PAW, Γ point, dipole correction) then relaxed it for up to 12 steps, towards 0.12 eV/Å. Atoms tagged 0 stayed where the potentials put them, and those tagged 2 moved as one body. The undoped stacks' and crystalline oxides' values were calculated beforehand in our DFT code, with the same PAW files. A threshold shift is the vacuum step of a blank, which is the same stack with a layer of HfO₂, less this stack's. The learned potential is poor for open 4f shells, so it melted Y in place of Dy, and only the DFT relaxation tells the two apart. There Dy is trivalent, with its 4f electrons held in the core, so their levels are left out of the gap.", "check_against_measurements": "This method missed its check: for six elements, differences between mean shifts were 0.32 V off, where 0.25 was allowed and predicting no change gives 0.44. That supports a large change's direction, and not its size. The other quantities are unchecked. No measured shift was compared for B. Measured with Dy alone, in other stacks: about −0.25 V from a 1 nm cap, of which an unknown share reached the interface (Van Elshocht et al., Journal of Vacuum Science and Technology B 27, 209, 2009).", "limits": "There is no silicon channel, gate metal or fixed charge, and the layer was put at the interface by hand. The potentials have no explicit long-range electrostatics. PET-MAD's energies favour large dipoles more than r²SCAN's do, so it probably exaggerates differences between layers. The slab's free faces can set its gap. The melt's height is fixed by an assumed volume for each oxide, which the added thickness mostly repeats.", "note": "This is one small glass. Its step scatters from glass to glass by 0.6 to 1.2 V, depending on the layer, so only the mean of many is a prediction. A state's shares are as our DFT code divides it among the atoms, and another division would give other shares.", "caution": "Some of these results are doubtful; see the notes after them.", "zero_of_the_shifts": "The blank only adds HfO₂ to HfO₂, which should shift nothing, yet its vacuum step lies 0.26 ± 0.05 V from that of the stack with no layer, for an unknown cause. So the zero of these shifts is unsure by about that much, and those from the blank were mostly more negative than the measured ones. This layer's mean shift is negative from the blank and positive from the stack with no layer, so the calculation doesn't show which way it moves a threshold.", "threshold_shift_of_all_cells_V": {"mean": -0.259, "standard_error": 0.069, "cells": 128, "mean_from_the_stack_with_no_layer": 0.006}, "r2SCAN": {"vacuum_step_hafnia_less_silica_eV": -1.148, "slab_gap_eV": 4.517, "highest_filled_state_shares": {"O": 0.96, "Si": 0.0, "Hf": 0.04, "B": 0.0, "Dy": 0.0}, "lowest_empty_state_shares": {"O": 0.4, "Si": 0.0, "Hf": 0.59, "B": 0.0, "Dy": 0.01}, "threshold_shift_V": -0.478, "largest_force_left_eV_per_angstrom": 0.068, "dopants": {"B": {"effective_coordination_number": 2.97, "oxygen_bond_angstrom": 1.372, "share_of_its_oxygens_on_Si": 0.17, "share_of_its_oxygens_on_Hf": 0.5}, "Dy": {"effective_coordination_number": 5.62, "oxygen_bond_angstrom": 2.281, "share_of_its_oxygens_on_Si": 0.39, "share_of_its_oxygens_on_Hf": 0.61}}, "Si_O_Si_bridges": 40, "oxygens_on_one_Si": 16, "O_O_bonds": 0}, "structure_from_the_learned_potentials": {"cell_angstrom": [10.5, 10.5, 29.0], "elements": "O Si O O O O O O O O O O O Si Si Si O O Si Si O O O O Si Si O Si Si O Si O Si O O O O Si O Si Si O O O Si O O O O O Si O O O O O O O Si O Si O Si O O Si Si Si Si O O O O Hf O O O Hf O O O Hf O O Hf O O Hf Hf O O Hf O O O O Hf O O O O Hf Hf O Hf O Hf Hf O Hf O O O Hf O O Hf O O Hf O O O Hf Hf O Hf O O O O Hf Hf O O Hf O O O O O Hf O O B O Dy Dy B O Dy O O O O O O Dy O Dy O O O Dy", "tags": "10011000111011110011001000001110011011000111110101101001111000011100110012112122211122112221111112212122222121121222112122112111221221122111222111111111111111111111", "positions_angstrom": [[7.256, 6.128, 12.889], [8.002, 7.991, 6.169], [7.133, 3.147, 7.54], [7.745, 6.775, 9.69], [3.924, 7.872, 9.841], [8.863, 3.274, 5.632], [6.727, 7.056, 5.782], [1.797, 2.548, 8.618], [7.417, 4.62, 19.75], [1.131, 5.578, 13.432], [6.747, 8.327, 12.315], [3.029, 1.208, 6.704], [8.142, 10.43, 11.494], [9.273, 5.745, 16.692], [1.133, 2.66, 12.127], [1.828, 10.121, 11.968], [7.755, 9.486, 5.507], [6.931, 1.698, 5.283], [2.43, 5.265, 12.509], [2.44, 8.71, 14.705], [6.109, 5.636, 7.915], [7.339, 0.576, 7.643], [0.314, 2.909, 10.727], [2.779, 5.827, 8.52], [5.842, 5.8, 6.328], [6.678, 1.872, 8.41], [9.803, 2.257, 8.087], [6.895, 0.259, 6.084], [4.129, 9.451, 9.89], [9.446, 1.174, 15.051], [0.145, 2.237, 14.914], [10.271, 7.116, 8.3], [10.006, 3.238, 6.769], [1.796, 1.211, 12.224], [3.857, 5.441, 13.275], [5.298, 10.439, 6.086], [7.266, 4.388, 9.957], [7.136, 3.214, 11.06], [10.113, 4.796, 7.215], [2.876, 5.554, 6.92], [8.895, 7.682, 8.958], [7.094, 1.948, 9.984], [0.108, 2.983, 13.396], [5.476, 9.926, 10.709], [6.606, 9.916, 11.948], [0.232, 9.73, 11.959], [8.03, 8.326, 7.753], [2.53, 6.046, 11.089], [1.516, 6.285, 6.336], [8.76, 7.827, 13.61], [9.59, 10.062, 10.84], [4.183, 9.732, 8.252], [5.713, 3.347, 11.859], [0.881, 2.665, 6.12], [4.234, 6.1, 6.197], [9.389, 8.693, 10.058], [6.059, 4.246, 14.953], [2.77, 9.99, 10.642], [3.569, 6.325, 9.881], [3.01, 3.944, 6.727], [10.464, 6.344, 6.876], [6.355, 4.455, 5.512], [4.367, 0.51, 7.29], [2.364, 3.677, 12.162], [10.371, 0.594, 9.835], [6.544, 5.698, 9.452], [2.219, 2.569, 7.039], [7.271, 3.165, 5.927], [0.35, 2.069, 9.323], [5.086, 5.735, 10.237], [9.401, 7.14, 5.87], [5.075, 1.674, 8.192], [9.277, 9.514, 17.61], [9.214, 10.023, 23.289], [3.938, 1.873, 19.959], [0.499, 1.93, 20.024], [5.714, 8.559, 21.896], [9.157, 5.893, 19.638], [2.214, 0.782, 21.709], [2.215, 3.308, 21.898], [7.465, 0.816, 23.665], [7.34, 8.635, 17.875], [2.053, 4.384, 17.932], [1.102, 9.277, 15.542], [7.463, 7.441, 22.186], [3.963, 6.067, 23.657], [9.208, 4.516, 17.846], [5.708, 4.828, 13.123], [2.215, 10.024, 23.291], [3.965, 8.875, 23.717], [9.212, 0.777, 21.706], [5.698, 0.562, 19.58], [7.494, 1.907, 20.101], [9.196, 1.932, 18.119], [7.482, 9.919, 19.49], [7.52, 7.182, 20.07], [7.53, 3.11, 18.423], [3.965, 0.817, 23.661], [2.215, 8.557, 21.898], [6.15, 0.182, 13.286], [5.715, 6.033, 21.704], [2.245, 5.702, 19.539], [3.964, 2.192, 22.19], [9.214, 3.302, 21.901], [5.714, 4.776, 23.286], [7.461, 3.627, 23.716], [3.963, 7.443, 22.188], [0.424, 3.194, 18.294], [7.463, 8.875, 23.713], [2.514, 0.575, 16.29], [4.104, 4.726, 19.532], [0.466, 3.624, 23.716], [0.357, 3.395, 16.053], [5.715, 10.026, 23.289], [9.216, 8.554, 21.898], [0.462, 6.065, 23.666], [9.276, 0.453, 19.529], [0.375, 4.62, 19.772], [9.218, 6.026, 21.705], [2.219, 0.519, 19.64], [2.209, 6.031, 21.707], [3.965, 3.626, 23.716], [4.123, 4.639, 16.273], [4.026, 8.417, 18.501], [0.464, 7.437, 22.191], [3.672, 9.636, 15.333], [5.766, 5.881, 19.586], [0.353, 7.132, 19.874], [0.465, 8.874, 23.717], [7.464, 6.068, 23.657], [5.495, 9.776, 17.848], [2.214, 4.775, 23.289], [7.463, 2.189, 22.191], [0.247, 6.414, 16.627], [4.015, 7.171, 20.115], [0.465, 2.189, 22.19], [5.714, 3.309, 21.895], [0.49, 9.905, 19.653], [1.557, 1.463, 14.879], [1.985, 1.747, 17.94], [5.717, 0.783, 21.709], [9.214, 4.774, 23.29], [0.462, 0.814, 23.661], [2.745, 7.224, 15.066], [5.472, 4.483, 16.161], [3.982, 9.847, 19.941], [9.301, 9.545, 15.113], [0.633, 8.347, 17.953], [7.612, 7.5, 12.972], [2.513, 7.048, 18.056], [2.07, 5.387, 15.796], [8.71, 5.289, 15.3], [8.223, 3.554, 12.197], [4.167, 1.582, 16.214], [6.17, 4.386, 17.379], [2.408, 9.174, 13.141], [5.696, 7.24, 18.084], [9.333, 5.12, 13.297], [2.457, 9.717, 17.922], [3.997, 3.106, 17.979], [8.533, 6.848, 17.705], [7.267, 9.23, 15.938], [5.973, 1.903, 18.096], [5.64, 0.122, 15.386]]}, "structure_after_r2SCAN": {"cell_angstrom": [10.5, 10.5, 29.0], "elements": "O Si O O O O O O O O O O O Si Si Si O O Si Si O O O O Si Si O Si Si O Si O Si O O O O Si O Si Si O O O Si O O O O O Si O O O O O O O Si O Si O Si O O Si Si Si Si O O O O Hf O O O Hf O O O Hf O O Hf O O Hf Hf O O Hf O O O O Hf O O O O Hf Hf O Hf O Hf Hf O Hf O O O Hf O O Hf O O Hf O O O Hf Hf O Hf O O O O Hf Hf O O Hf O O O O O Hf O O B O Dy Dy B O Dy O O O O O O Dy O Dy O O O Dy", "tags": "10011000111011110011001000001110011011000111110101101001111000011100110012112122211122112221111112212122222121121222112122112111221221122111222111111111111111111111", "positions_angstrom": [[7.258, 6.096, 12.726], [8.002, 7.991, 6.169], [7.133, 3.147, 7.54], [7.764, 6.752, 9.686], [4.168, 7.809, 9.737], [8.863, 3.274, 5.632], [6.727, 7.056, 5.782], [1.797, 2.548, 8.618], [7.75, 4.44, 19.414], [1.268, 5.504, 13.321], [6.825, 8.338, 12.229], [3.029, 1.208, 6.704], [8.202, 10.435, 11.413], [9.57, 5.606, 16.352], [1.199, 2.651, 11.916], [1.897, 10.118, 11.818], [7.755, 9.486, 5.507], [6.931, 1.698, 5.283], [2.542, 5.196, 12.38], [2.729, 8.632, 14.441], [6.109, 5.636, 7.915], [7.339, 0.576, 7.643], [0.218, 2.89, 10.634], [2.779, 5.827, 8.52], [5.842, 5.8, 6.328], [6.678, 1.872, 8.41], [9.803, 2.257, 8.087], [6.895, 0.259, 6.084], [4.188, 9.398, 9.845], [9.47, 1.11, 14.755], [0.229, 2.107, 14.65], [10.271, 7.116, 8.3], [10.006, 3.238, 6.769], [1.922, 1.225, 11.922], [3.929, 5.124, 13.239], [5.298, 10.439, 6.086], [7.33, 4.342, 9.906], [7.184, 3.158, 11.004], [10.113, 4.796, 7.215], [2.876, 5.554, 6.92], [8.895, 7.682, 8.958], [7.165, 1.896, 9.95], [0.228, 2.944, 13.203], [5.504, 9.934, 10.661], [6.666, 9.92, 11.86], [0.278, 9.777, 11.968], [8.03, 8.326, 7.753], [2.673, 6.175, 11.102], [1.516, 6.285, 6.336], [8.94, 7.663, 13.263], [9.649, 10.042, 10.801], [4.183, 9.732, 8.252], [5.74, 3.224, 11.756], [0.881, 2.665, 6.12], [4.234, 6.1, 6.197], [9.443, 8.637, 10.086], [6.363, 4.078, 14.808], [2.748, 9.848, 10.465], [3.663, 6.31, 9.838], [3.01, 3.944, 6.727], [10.464, 6.344, 6.876], [6.355, 4.455, 5.512], [4.367, 0.51, 7.29], [2.389, 3.7, 11.79], [10.447, 0.52, 9.76], [6.579, 5.652, 9.442], [2.219, 2.569, 7.039], [7.271, 3.165, 5.927], [0.357, 2.025, 9.275], [5.124, 5.617, 10.23], [9.401, 7.14, 5.87], [5.075, 1.674, 8.192], [9.575, 9.414, 17.27], [9.516, 9.828, 22.873], [4.27, 1.699, 19.533], [0.784, 1.73, 19.635], [6.016, 8.364, 21.479], [9.455, 5.733, 19.255], [2.516, 0.587, 21.293], [2.517, 3.112, 21.481], [7.767, 0.621, 23.248], [7.635, 8.489, 17.484], [2.343, 4.224, 17.566], [1.348, 9.074, 15.28], [7.765, 7.246, 21.769], [4.265, 5.872, 23.24], [9.49, 4.382, 17.495], [5.842, 4.683, 13.026], [2.517, 9.829, 22.874], [4.268, 8.68, 23.3], [9.514, 0.582, 21.29], [5.988, 0.408, 19.15], [7.726, 1.735, 19.678], [9.489, 1.778, 17.755], [7.756, 9.755, 19.099], [7.81, 7.006, 19.658], [7.832, 2.942, 18.056], [4.267, 0.622, 23.244], [2.517, 8.362, 21.482], [6.258, 0.228, 13.169], [6.017, 5.838, 21.288], [2.536, 5.556, 19.14], [4.266, 1.997, 21.773], [9.516, 3.107, 21.484], [6.016, 4.581, 22.869], [7.763, 3.432, 23.299], [4.265, 7.248, 21.771], [0.707, 3.037, 17.95], [7.765, 8.68, 23.296], [2.702, 0.496, 15.934], [4.381, 4.567, 19.186], [0.768, 3.429, 23.299], [0.581, 3.191, 15.803], [6.017, 9.83, 22.873], [9.518, 8.359, 21.481], [0.764, 5.87, 23.249], [9.581, 0.25, 19.107], [0.669, 4.451, 19.414], [9.52, 5.831, 21.288], [2.513, 0.323, 19.25], [2.511, 5.836, 21.29], [4.267, 3.431, 23.299], [4.449, 4.658, 16.073], [4.315, 8.248, 18.078], [0.766, 7.242, 21.774], [3.936, 9.588, 15.064], [6.08, 5.686, 19.148], [0.676, 6.96, 19.468], [0.767, 8.678, 23.3], [7.766, 5.873, 23.24], [5.772, 9.634, 17.44], [2.516, 4.58, 22.872], [7.765, 1.994, 21.774], [0.542, 6.249, 16.267], [4.298, 7.008, 19.682], [0.767, 1.994, 21.773], [6.016, 3.114, 21.478], [0.799, 9.712, 19.271], [1.553, 1.178, 14.539], [2.27, 1.607, 17.606], [6.019, 0.588, 21.292], [9.516, 4.579, 22.873], [0.764, 0.619, 23.244], [3.141, 7.154, 14.694], [5.774, 4.435, 15.983], [4.291, 9.67, 19.534], [9.565, 9.467, 14.721], [0.92, 8.196, 17.555], [7.692, 7.434, 12.765], [2.811, 6.877, 17.604], [2.424, 5.348, 15.49], [8.91, 5.163, 15.004], [8.214, 3.551, 12.17], [4.285, 1.598, 15.81], [6.448, 4.346, 17.215], [2.578, 9.172, 12.919], [6.004, 7.103, 17.678], [9.458, 5.176, 13.017], [2.743, 9.576, 17.535], [4.24, 2.969, 17.632], [8.852, 6.738, 17.329], [7.584, 9.142, 15.586], [6.313, 1.71, 17.554], [5.915, 0.169, 15.278]]}, "notes_on_the_results": {"known_limit": "Where our DFT code holds a lanthanide's 4f shell in the core, it uses pslibrary's PAW files with an added f projector. That projector was set by agreement with VASP, so a repeat in VASP isn't wholly independent. "}, "run_times": ["melt and quench of 2 cells with the learned potential PET-MAD, 64 runs (164 atoms): 3,274 to 5,510 s each on 4 vCPUs (AMD EPYC).", "r²SCAN relaxation in our DFT code, 128 runs (164 atoms): 138 to 979 s each on 16 vCPUs (AMD EPYC, Intel Xeon).", "HSE06 single point in our DFT code, 4 runs (164 atoms): 504 to 807 s each on 16 vCPUs (AMD EPYC)."]}